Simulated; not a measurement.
{"formula": "La2Pt4GeAs3", "space_group": "P-4m2", "property": "orbital make-up of the electronic states", "method": {"name": "r²SCAN, with Löwdin's projections of the states", "program": "our DFT code", "known_error": "In our tests on 61 crystals, our DFT code and VASP agreed within 0.05 eV on a centre and 1 point on a share nine times in ten, but another choice of orbitals often changes a share by 10 to 60% of itself, and typically moves a centre by 0.1 eV, or by 0.3 for an early metal's d and 0.7 for a metal's p."}, "notes": ["Our DFT code projects the states on free atoms' orbitals, made orthogonal by Löwdin's method, and our own script averages over energy, so counts and shares are approximate.", "A shell's centre is the mean energy of the middle 80% of its filled states, over all its element's atoms, and its marks are the means around their 10% and 90% points. Its count includes its share of the bonds, so a formally empty shell has one too.", "Energies are from the Fermi level, and states are counted down to −12 eV, or −17 for La 5d, Ge 4s, Ge 4p, As 4s and As 4p. A shell may have gaps between its marks, so its centre is a mean and needn't be a level. Weight in a distant band can pull a mark far out, and the centre too.", "Densities of states are of both spins, and are converged to about 5%, except beside narrow peaks and in dips. Those at the Fermi level are averaged over about 0.1 eV, so beside a steep edge they take in its tail.", "The rest of the states lies in shells that aren't named, such as most elements' outer s, or in no orbital, as between the atoms. Most metals' empty p shells aren't projected on, so their neighbours' counts and shares take in part of that weight.", "The d shell of La is wide enough to take in part of the neighbours' states, so its weight in the filled states and at the Fermi level can be too high.", "The f shell of La is empty in the free atom, so its count is mixed in from other states, and its weight in the filled states and at the Fermi level depends much on the projection.", "These states are calculated without spin–orbit coupling, which would split Pt 5d."], "structure": {"cell": {"a": 4.438, "c": 9.991}, "sites": [["La", "2g", 0, 0.5, 0.2475], ["Pt", "1a", 0, 0, 0], ["Pt", "1b", 0.5, 0.5, 0], ["Pt", "2g", 0, 0.5, 0.62], ["Ge", "1c", 0.5, 0.5, 0.5], ["As", "1d", 0, 0, 0.5], ["As", "2g", 0, 0.5, 0.8683]], "relaxed_in": "r²SCAN", "starting_structure": "a calculated one from the Alexandria database"}, "values": {"filled_shells": {"La 5d": {"electrons_per_atom": 2.1, "centre_eV": -2.96, "lower_mark_eV": null, "upper_mark_eV": -0.5}, "La 4f": {"electrons_per_atom": 0.2, "centre_eV": -1.99, "lower_mark_eV": -5.3, "upper_mark_eV": -0.2}, "Pt 5d": {"electrons_per_atom": 8.8, "centre_eV": -3.82, "lower_mark_eV": -5.8, "upper_mark_eV": -1.6}, "Ge 4s": {"electrons_per_atom": 1.5, "centre_eV": -8.86, "lower_mark_eV": -10.6, "upper_mark_eV": -2.0}, "Ge 4p": {"electrons_per_atom": 2.7, "centre_eV": -3.8, "lower_mark_eV": -7.4, "upper_mark_eV": -0.7}, "As 4s": {"electrons_per_atom": 1.6, "centre_eV": -11.91, "lower_mark_eV": -12.9, "upper_mark_eV": -4.7}, "As 4p": {"electrons_per_atom": 3.5, "centre_eV": -4.53, "lower_mark_eV": -6.7, "upper_mark_eV": -0.9}}, "states_at_the_fermi_level_per_eV_per_atom": 0.37, "mean_states_per_eV_per_atom_in_ranges_from_the_fermi_level": {"−1.5 to 0 eV": 0.54, "−0.3 to 0 eV": 0.44, "0 to 0.3 eV": 0.33, "0 to 1.5 eV": 0.32}, "shares_at_the_fermi_level_percent": {"Pt 5d": 31, "As 4p": 23, "La 5d": 18, "Ge 4p": 8, "La 4f": 5, "As 4s": 4, "Ge 4s": 2, "the rest": 8}, "states_at_the_fermi_level_per_eV_per_atom_of_its_element": {"La 5d": 0.34, "La 4f": 0.084, "Pt 5d": 0.29, "Ge 4s": 0.075, "Ge 4p": 0.31, "As 4s": 0.052, "As 4p": 0.29}}, "ground_state": {"method": "r²SCAN", "program": "our DFT code", "energy_above_hull_meV_per_atom": 64, "magnetic_order": "none"}, "notes_on_the_results": {"notes": ["Part of La 5d lies far down, among the s bands, which pull its lower mark down to −8.9 eV, so that isn't given as a value.", "Within 1.5 eV of the Fermi level the density of states, per eV and atom and averaged over about 0.1 eV, is highest (0.82) at −0.75 eV. It stays above half of that from −1.03 to −0.08 eV. Within 1.5 eV of the Fermi level it is lowest (0.26) at +0.40 eV."]}, "run_times": {"this_property": ["Our DFT code, r²SCAN single point with density of states (10 atoms, 256 k-points, 1,575-point k-mesh for the density of states): 31 s on 16 vCPUs (AMD EPYC)."]}}